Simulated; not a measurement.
{"pair": "Pd–Bi", "atomic_numbers": [46, 83], "series": ["Short-range repulsion between Pd and another atom", "Short-range repulsion between Bi and another atom"], "about": "The energy of two neutral atoms as they're pushed together, over that of the separate atoms in the same method. It sets how an ion scatters and slows in plasma etching, sputtering and implantation. Each value is that of the lowest electronic state found with the nuclei at rest. A real collision can be too fast to stay in that state, and can eject electrons, and in a solid the neighbours change the last few eV.", "method": "All-electron calculations in PySCF, spin-unrestricted, with scalar relativity (spin-free X2C), Gaussian nuclei, density fitting and no spin–orbit coupling. The basis is Dyall's uncontracted all-electron triple-zeta one, to which we added even-tempered diffuse functions, and d and f functions in its gaps. It has no counterpoise correction. Of the functionals, r²SCAN is the main one, and only ωB97M-V has a term for dispersion.", "search": "At each distance r²SCAN searched the spins and the numbers of filled σ, π, δ and φ orbitals, in the like double-zeta basis, with real orbitals and the symmetry C2v. It moved one electron at a time, tried the neighbouring distances' configurations and orbitals, and tried opposite spins on the two atoms. The other methods ranked up to twelve of its configurations within 2 eV of its lowest, in that basis. Its own lowest few and each of theirs were then run in the triple-zeta basis, where each method gives its lowest. They all start from r²SCAN's orbitals, so they can miss a state that it puts higher or lacks, as where Hartree–Fock would part the two spins further, or slide into another of the same symmetry. No solution's stability was tested, so one may be a saddle point, and too high. For each free atom, up to eight within 2 eV were run in every method. A d-block atom was also run from every high-spin filling of its s and d orbitals, and of their hybrids. Under about 100 eV, Hartree–Fock then made a like search of its own for the pair, and gives the lower of its two results. MP2 and CCSD(T) weren't run on that search's states.", "correlated_methods": "CCSD(T) is unrestricted MP2 in the triple-zeta basis, plus the difference between CCSD(T) and MP2 in the double-zeta one, without its highest empty orbitals. For the pair it's the lowest over the configurations that are lowest in r²SCAN, ωB97M-V or MP2. A run with an amplitude over 0.6 has broken down, and isn't counted, for the pair or for an atom. CCSD(T) also needs the same Hartree–Fock determinant in both bases. So under 100 eV it isn't given where a jump in the difference between their MP2 correlation energies suggests otherwise, as at about 0.2% of points. MP2 and CCSD(T) correlate the outer 31 of the 129 electrons, and are given only at distances where a gap still lies between those and the rest. In MP2 tests of four heavy pairs that freeze shallow shells, that raised the repulsion by up to 4% at 20 to 110 eV, and by up to 16% at a few eV.", "formulas": "ZBL, Kr–C and Molière aren't calculations of this pair. They're the general screened Coulomb formulas that simulators of sputtering and implantation use, with the last two on Firsov's screening length, as in SDTrimSP's manual (Mutzke et al., report IPP 2019-02).", "numerical_checks": "A sample of 89 pairs was searched again, about twice as widely. Atoms with open d shells are the hardest to search, and there is one such atom in 39 of those pairs, and two in 14. Of the sample's 1845 distances, the second search was over 0.05 eV lower at 5 (at worst by 0.08 eV, for Mg–La at 2.2 Å, or 4% of its energy of 2.11 eV), and the first at 4 (at worst by 0.12 eV, for Br–Zr at 2 Å, or 7.1% of its energy of -1.67 eV). At 24 test geometries of 12 pairs, a much finer grid, exact integrals on the same density, and dropping fewer nearly dependent functions each moved r²SCAN's repulsion by at most 0.004 eV, and at most 0.7%.", "lab_check": "This sort of pair hasn't been checked against measurements, which we have only for pairs of noble gases. Pairs of noble gases missed our check against 26 curves of 14 pairs, which were fitted to the scattering of fast beams between 1954 and 1974, and mostly come from one review (Leonas, Sov. Phys. Usp. 15, 266 (1973)). At the middles of those curves, from 0.4 to 78 eV, r²SCAN's closest approach is off by a mean 5.4% (the mark was 5%, the signed mean is +3.7% and the worst 13%), CCSD(T)'s by 5.4% and the ZBL formula's by 9.7%. In its changes between pairs, of a mean 0.61 Å, r²SCAN is off by 21% (the mark was a third), with the right sign in 219 of the 222 over 0.1 Å.", "doubts": ["All the methods lack spin–orbit coupling, which is strong in Bi. In rough tests of six pairs with W, Pt, Pb or Bi (smeared r²SCAN without spin, in the double-zeta basis), it raised the repulsion by 8 to 48% at 2 to 5 eV, and moved it by up to 5% near 35 eV, and by at most 0.6% over 200 eV. So the last few eV are probably too low, and the free atom's spin needn't be the real one's."], "free_atoms_in_r²SCAN": {"Pd": {"spin": 0, "highest_filled_level_eV": -4.03, "spin_in_other_methods": {"Hartree–Fock": 2}}, "Bi": {"spin": 3, "highest_filled_level_eV": -5.56}}, "energies_eV": [{"distance_Å": 0.4, "r²SCAN": 8449.3, "LDA": 8426.2, "PBE0": 8443.3, "ωB97M-V": 8448.7, "Hartree–Fock": 8460.7, "ZBL": 9171.6, "Kr–C": 7950.5, "Molière": 9645.2}, {"distance_Å": 0.45, "r²SCAN": 5911.3, "LDA": 5892.5, "PBE0": 5907.0, "ωB97M-V": 5911.5, "Hartree–Fock": 5921.9, "ZBL": 6459.2, "Kr–C": 5526.0, "Molière": 6964.2}, {"distance_Å": 0.5, "r²SCAN": 4276.3, "LDA": 4260.0, "PBE0": 4273.0, "ωB97M-V": 4277.0, "Hartree–Fock": 4287.7, "ZBL": 4653.6, "Kr–C": 3928.5, "Molière": 5104.0}, {"distance_Å": 0.6, "r²SCAN": 2402.0, "LDA": 2389.3, "PBE0": 2399.8, "ωB97M-V": 2402.9, "Hartree–Fock": 2412.5, "ZBL": 2546.4, "Kr–C": 2093.8, "Molière": 2830.3}, {"distance_Å": 0.7, "r²SCAN": 1394.5, "LDA": 1384.1, "PBE0": 1392.8, "ωB97M-V": 1395.6, "Hartree–Fock": 1404.2, "ZBL": 1469.0, "Kr–C": 1176.8, "Molière": 1617.2}, {"distance_Å": 0.8, "r²SCAN": 829.1, "LDA": 821.3, "PBE0": 828.1, "ωB97M-V": 830.3, "Hartree–Fock": 837.2, "MP2": 829.9, "CCSD(T)": 831.5, "ZBL": 881.7, "Kr–C": 686.7, "Molière": 943.8}, {"distance_Å": 0.9, "r²SCAN": 512.3, "LDA": 506.4, "PBE0": 511.8, "ωB97M-V": 513.6, "Hartree–Fock": 519.2, "MP2": 513.0, "CCSD(T)": 514.2, "ZBL": 546.3, "Kr–C": 411.6, "Molière": 559.7}, {"distance_Å": 1.0, "r²SCAN": 325.3, "LDA": 320.6, "PBE0": 325.1, "ωB97M-V": 326.7, "Hartree–Fock": 331.4, "MP2": 325.9, "CCSD(T)": 327.0, "ZBL": 347.6, "Kr–C": 251.6, "Molière": 336.0}, {"distance_Å": 1.1, "r²SCAN": 211.1, "LDA": 207.2, "PBE0": 211.1, "ωB97M-V": 212.3, "Hartree–Fock": 216.3, "MP2": 211.6, "CCSD(T)": 212.4, "ZBL": 226.5, "Kr–C": 156.0, "Molière": 203.8}, {"distance_Å": 1.2, "r²SCAN": 137.6, "LDA": 134.2, "PBE0": 137.7, "ωB97M-V": 138.7, "Hartree–Fock": 142.9, "MP2": 137.6, "CCSD(T)": 138.6, "ZBL": 150.7, "Kr–C": 97.83, "Molière": 124.6}, {"distance_Å": 1.3, "r²SCAN": 88.75, "LDA": 86.07, "PBE0": 89.0, "ωB97M-V": 90.01, "Hartree–Fock": 93.1, "MP2": 88.53, "CCSD(T)": 89.51, "ZBL": 102.3, "Kr–C": 61.88, "Molière": 76.74}, {"distance_Å": 1.4, "r²SCAN": 56.61, "LDA": 54.41, "PBE0": 56.89, "ωB97M-V": 57.76, "Hartree–Fock": 60.23, "MP2": 56.28, "CCSD(T)": 57.12, "ZBL": 70.6, "Kr–C": 39.42, "Molière": 47.54}, {"distance_Å": 1.5, "r²SCAN": 35.78, "LDA": 33.92, "PBE0": 36.08, "ωB97M-V": 36.81, "Hartree–Fock": 38.94, "MP2": 35.4, "CCSD(T)": 36.14, "ZBL": 49.51, "Kr–C": 25.26, "Molière": 29.6}, {"distance_Å": 1.6, "r²SCAN": 22.22, "LDA": 20.44, "PBE0": 22.54, "ωB97M-V": 23.17, "Hartree–Fock": 25.08, "MP2": 21.77, "CCSD(T)": 22.51, "ZBL": 35.21, "Kr–C": 16.26, "Molière": 18.51}, {"distance_Å": 1.8, "r²SCAN": 7.426, "LDA": 5.827, "PBE0": 7.866, "ωB97M-V": 8.396, "Hartree–Fock": 10.14, "MP2": 6.955, "CCSD(T)": 7.595, "ZBL": 18.46, "Kr–C": 6.823, "Molière": 7.324}, {"distance_Å": 2.0, "r²SCAN": 1.252, "LDA": -0.104, "PBE0": 1.717, "ωB97M-V": 2.156, "Hartree–Fock": 3.804, "MP2": 0.996, "CCSD(T)": 1.448, "ZBL": 10.05, "Kr–C": 2.899, "Molière": 2.934}, {"distance_Å": 2.2, "r²SCAN": -1.047, "LDA": -2.238, "PBE0": -0.594, "ωB97M-V": -0.224, "Hartree–Fock": 1.187, "MP2": -0.826, "CCSD(T)": -0.618, "ZBL": 5.634, "Kr–C": 1.245, "Molière": 1.187}, {"distance_Å": 2.4, "r²SCAN": -1.753, "LDA": -2.725, "PBE0": -1.401, "ωB97M-V": -1.068, "Hartree–Fock": 0.179, "MP2": -1.478, "CCSD(T)": -1.38, "ZBL": 3.226, "Kr–C": 0.539, "Molière": 0.484}], "closest_approach": {"about": "The turning point of a head-on collision with that energy in the centre-of-mass frame, by interpolating each method's energies.", "values": [{"energy_eV": 1, "distance_Å": {"r²SCAN": 2.015, "LDA": 1.944, "PBE0": 2.044, "ωB97M-V": 2.073, "Hartree–Fock": 2.223, "MP2": 2.0, "CCSD(T)": 2.029, "ZBL": 2.838, "Kr–C": 2.252, "Molière": 2.238}, "formulas'_errors_in_%_of_r²SCAN's_distance": {"ZBL": 40.8, "Kr–C": 11.8, "Molière": 11.1}, "of_the_methods_but_Hartree–Fock": {"spread_in_%_of_r²SCAN's_distance": 6.4, "against_ZBL": "all stop the atoms closer together"}}, {"energy_eV": 3, "distance_Å": {"r²SCAN": 1.921, "LDA": 1.872, "PBE0": 1.939, "ωB97M-V": 1.959, "Hartree–Fock": 2.045, "MP2": 1.905, "CCSD(T)": 1.926, "ZBL": 2.426, "Kr–C": 1.992, "Molière": 1.995}, "formulas'_errors_in_%_of_r²SCAN's_distance": {"ZBL": 26.3, "Kr–C": 3.7, "Molière": 3.9}, "of_the_methods_but_Hartree–Fock": {"spread_in_%_of_r²SCAN's_distance": 4.5, "against_ZBL": "all stop the atoms closer together"}}, {"energy_eV": 10, "distance_Å": {"r²SCAN": 1.75, "LDA": 1.722, "PBE0": 1.758, "ωB97M-V": 1.768, "Hartree–Fock": 1.803, "MP2": 1.741, "CCSD(T)": 1.753, "ZBL": 2.002, "Kr–C": 1.712, "Molière": 1.733}, "formulas'_errors_in_%_of_r²SCAN's_distance": {"ZBL": 14.4, "Kr–C": -2.2, "Molière": -1.0}, "of_the_methods_but_Hartree–Fock": {"spread_in_%_of_r²SCAN's_distance": 2.6, "against_ZBL": "all stop the atoms closer together"}}, {"energy_eV": 30, "distance_Å": {"r²SCAN": 1.538, "LDA": 1.525, "PBE0": 1.54, "ωB97M-V": 1.545, "Hartree–Fock": 1.56, "MP2": 1.535, "CCSD(T)": 1.54, "ZBL": 1.648, "Kr–C": 1.461, "Molière": 1.497}, "formulas'_errors_in_%_of_r²SCAN's_distance": {"ZBL": 7.2, "Kr–C": -5.0, "Molière": -2.6}, "of_the_methods_but_Hartree–Fock": {"spread_in_%_of_r²SCAN's_distance": 1.3, "against_ZBL": "all stop the atoms closer together"}}, {"energy_eV": 100, "distance_Å": {"r²SCAN": 1.273, "LDA": 1.266, "PBE0": 1.274, "ωB97M-V": 1.276, "Hartree–Fock": 1.283, "MP2": 1.273, "CCSD(T)": 1.275, "ZBL": 1.306, "Kr–C": 1.195, "Molière": 1.245}, "formulas'_errors_in_%_of_r²SCAN's_distance": {"ZBL": 2.6, "Kr–C": -6.1, "Molière": -2.2}, "of_the_methods_but_Hartree–Fock": {"spread_in_%_of_r²SCAN's_distance": 0.7, "against_ZBL": "all stop the atoms closer together"}}, {"energy_eV": 300, "distance_Å": {"r²SCAN": 1.018, "LDA": 1.015, "PBE0": 1.018, "ωB97M-V": 1.019, "Hartree–Fock": 1.023, "MP2": 1.019, "CCSD(T)": 1.02, "ZBL": 1.034, "Kr–C": 0.964, "Molière": 1.023}, "formulas'_errors_in_%_of_r²SCAN's_distance": {"ZBL": 1.5, "Kr–C": -5.4, "Molière": 0.4}, "of_the_methods_but_Hartree–Fock": {"spread_in_%_of_r²SCAN's_distance": 0.5, "against_ZBL": "all stop the atoms closer together"}}, {"energy_eV": 1000, "distance_Å": {"r²SCAN": 0.763, "LDA": 0.761, "PBE0": 0.763, "ωB97M-V": 0.763, "Hartree–Fock": 0.765, "ZBL": 0.775, "Kr–C": 0.73, "Molière": 0.789}, "formulas'_errors_in_%_of_r²SCAN's_distance": {"ZBL": 1.5, "Kr–C": -4.4, "Molière": 3.4}, "of_the_methods_but_Hartree–Fock": {"spread_in_%_of_r²SCAN's_distance": 0.2, "against_ZBL": "all stop the atoms closer together"}}, {"energy_eV": 3000, "distance_Å": {"r²SCAN": 0.56, "LDA": 0.559, "PBE0": 0.56, "ωB97M-V": 0.56, "Hartree–Fock": 0.561, "ZBL": 0.572, "Kr–C": 0.542, "Molière": 0.59}, "formulas'_errors_in_%_of_r²SCAN's_distance": {"ZBL": 2.1, "Kr–C": -3.3, "Molière": 5.3}, "of_the_methods_but_Hartree–Fock": {"spread_in_%_of_r²SCAN's_distance": 0.2, "against_ZBL": "all stop the atoms closer together"}}]}, "momentum_transfer_cross_section": {"about": "The classical scattering integral of 1 − cos θ over the impact area, at that energy in the centre-of-mass frame, by our own quadrature. A calculated curve counts only where it's positive, so the pair's attraction is left out. The nuclear stopping is the energy that the moving atom loses to one at rest, integrated over the impact area, and so is that area times half its loss in a head-on collision. It's for the elements' mean masses, and leaves out electronic stopping.", "values": [{"energy_eV": 100, "area_Å²": {"r²SCAN": 5.76, "LDA": 5.71, "PBE0": 5.77, "ωB97M-V": 5.79, "Hartree–Fock": 5.84, "MP2": 5.76, "CCSD(T)": 5.78, "ZBL": 6.14, "Kr–C": 5.06, "Molière": 5.42}, "formulas'_errors_in_%_of_r²SCAN's_area": {"ZBL": 6.6, "Kr–C": -12.3, "Molière": -5.9}, "nuclear_stopping": {"Pd on Bi": {"energy_in_the_laboratory_eV": 151, "eV_Å²": {"r²SCAN": 389.0, "ZBL": 415.0}}, "Bi on Pd": {"energy_in_the_laboratory_eV": 296, "eV_Å²": {"r²SCAN": 764.0, "ZBL": 814.0}}}}, {"energy_eV": 300, "area_Å²": {"r²SCAN": 3.83, "LDA": 3.8, "PBE0": 3.82, "ωB97M-V": 3.83, "Hartree–Fock": 3.86, "MP2": 3.83, "CCSD(T)": 3.84, "ZBL": 3.91, "Kr–C": 3.37, "Molière": 3.74}, "formulas'_errors_in_%_of_r²SCAN's_area": {"ZBL": 2.3, "Kr–C": -11.9, "Molière": -2.2}, "nuclear_stopping": {"Pd on Bi": {"energy_in_the_laboratory_eV": 453, "eV_Å²": {"r²SCAN": 774.0, "ZBL": 792.0}}, "Bi on Pd": {"energy_in_the_laboratory_eV": 889, "eV_Å²": {"r²SCAN": 1520.0, "ZBL": 1560.0}}}}, {"energy_eV": 1000, "area_Å²": {"r²SCAN": 2.2, "LDA": 2.19, "PBE0": 2.2, "ωB97M-V": 2.2, "Hartree–Fock": 2.21, "ZBL": 2.26, "Kr–C": 2.0, "Molière": 2.31}, "formulas'_errors_in_%_of_r²SCAN's_area": {"ZBL": 2.5, "Kr–C": -9.4, "Molière": 4.7}, "nuclear_stopping": {"Pd on Bi": {"energy_in_the_laboratory_eV": 1509, "eV_Å²": {"r²SCAN": 1490.0, "ZBL": 1520.0}}, "Bi on Pd": {"energy_in_the_laboratory_eV": 2964, "eV_Å²": {"r²SCAN": 2920.0, "ZBL": 2990.0}}}}, {"energy_eV": 3000, "area_Å²": {"r²SCAN": 1.24, "LDA": 1.23, "PBE0": 1.24, "ωB97M-V": 1.24, "Hartree–Fock": 1.24, "ZBL": 1.27, "Kr–C": 1.14, "Molière": 1.35}, "formulas'_errors_in_%_of_r²SCAN's_area": {"ZBL": 3.0, "Kr–C": -7.9, "Molière": 9.1}, "nuclear_stopping": {"Pd on Bi": {"energy_in_the_laboratory_eV": 4528, "eV_Å²": {"r²SCAN": 2500.0, "ZBL": 2580.0}}, "Bi on Pd": {"energy_in_the_laboratory_eV": 8891, "eV_Å²": {"r²SCAN": 4920.0, "ZBL": 5070.0}}}}]}, "electronic_states": {"about": "In r²SCAN. The screening is the energy as a share of the bare nuclei's repulsion. The spin is the excess of electrons with one spin over those with the other, or 2S. Where S² is well over S(S + 1), the determinant mixes several spin states, and its spin needn't be the true ground state's. Other methods' spins are given where their lowest configuration's differs. A dipole is positive if the second atom's end is. The next configuration's energy is over the lowest's, and is given only where one that was run lies within 1 eV. It has to differ in its numbers of σ, π, δ or φ electrons, or of doubly filled orbitals.", "values": [{"distance_Å": 0.4, "screening": 0.0615, "electrons": "45 σ, 52 π, 24 δ, 8 φ", "spin": 1, "S²": 0.76, "highest_filled_level_eV": -3.18, "dipole_D": 1.31, "starts_tried": 8}, {"distance_Å": 0.45, "screening": 0.0484, "electrons": "45 σ, 52 π, 24 δ, 8 φ", "spin": 1, "S²": 0.75, "highest_filled_level_eV": -5.06, "dipole_D": -0.36, "starts_tried": 8}, {"distance_Å": 0.5, "screening": 0.0389, "electrons": "45 σ, 52 π, 24 δ, 8 φ", "spin": 1, "S²": 0.75, "highest_filled_level_eV": -5.64, "dipole_D": -0.63, "starts_tried": 17}, {"distance_Å": 0.6, "screening": 0.0262, "electrons": "46 σ, 52 π, 25 δ, 6 φ", "spin": 1, "S²": 1.76, "highest_filled_level_eV": -2.56, "dipole_D": 2.87, "spin_in_other_methods": {"LDA": 3, "PBE0": 3, "ωB97M-V": 3, "Hartree–Fock": 3}, "starts_tried": 30}, {"distance_Å": 0.7, "screening": 0.0178, "electrons": "46 σ, 55 π, 24 δ, 4 φ", "spin": 1, "S²": 0.76, "highest_filled_level_eV": -3.1, "dipole_D": 2.29, "next_configuration_eV": 0.63, "starts_tried": 19}, {"distance_Å": 0.8, "screening": 0.0121, "electrons": "46 σ, 55 π, 24 δ, 4 φ", "spin": 1, "S²": 0.75, "highest_filled_level_eV": -4.19, "dipole_D": 1.95, "starts_tried": 8}, {"distance_Å": 0.9, "screening": 0.00839, "electrons": "45 σ, 56 π, 24 δ, 4 φ", "spin": 1, "S²": 0.76, "highest_filled_level_eV": -5.13, "dipole_D": 0.64, "next_configuration_eV": 0.03, "starts_tried": 6}, {"distance_Å": 1.0, "screening": 0.00592, "electrons": "45 σ, 56 π, 24 δ, 4 φ", "spin": 1, "S²": 0.76, "highest_filled_level_eV": -6.25, "dipole_D": 0.89, "starts_tried": 7}, {"distance_Å": 1.1, "screening": 0.00422, "electrons": "45 σ, 56 π, 24 δ, 4 φ", "spin": 1, "S²": 0.76, "highest_filled_level_eV": -5.85, "dipole_D": 0.61, "next_configuration_eV": 0.35, "starts_tried": 11}, {"distance_Å": 1.2, "screening": 0.003, "electrons": "46 σ, 55 π, 24 δ, 4 φ", "spin": 1, "S²": 0.76, "highest_filled_level_eV": -4.8, "dipole_D": 0.87, "next_configuration_eV": 0.82, "starts_tried": 12}, {"distance_Å": 1.3, "screening": 0.0021, "electrons": "47 σ, 54 π, 24 δ, 4 φ", "spin": 3, "S²": 3.76, "highest_filled_level_eV": -4.68, "dipole_D": 1.2, "spin_in_other_methods": {"ωB97M-V": 1}, "next_configuration_eV": 0.39, "starts_tried": 14}, {"distance_Å": 1.4, "screening": 0.00144, "electrons": "47 σ, 54 π, 24 δ, 4 φ", "spin": 3, "S²": 3.76, "highest_filled_level_eV": -5.04, "dipole_D": 0.86, "starts_tried": 13}, {"distance_Å": 1.5, "screening": 0.000976, "electrons": "47 σ, 54 π, 24 δ, 4 φ", "spin": 3, "S²": 3.76, "highest_filled_level_eV": -4.95, "dipole_D": 0.39, "next_configuration_eV": 0.63, "starts_tried": 12}, {"distance_Å": 1.6, "screening": 0.000647, "electrons": "47 σ, 54 π, 24 δ, 4 φ", "spin": 3, "S²": 3.76, "highest_filled_level_eV": -4.8, "dipole_D": 0.02, "spin_in_other_methods": {"LDA": 1, "MP2": 1}, "next_configuration_eV": 0.21, "starts_tried": 17}, {"distance_Å": 1.8, "screening": 0.000243, "electrons": "48 σ, 53 π, 24 δ, 4 φ", "spin": 1, "S²": 0.76, "highest_filled_level_eV": -4.53, "dipole_D": -0.01, "spin_in_other_methods": {"Hartree–Fock": 3}, "next_configuration_eV": 0.18, "starts_tried": 16}, {"distance_Å": 2.0, "screening": 4.55e-05, "electrons": "48 σ, 53 π, 24 δ, 4 φ", "spin": 1, "S²": 0.76, "highest_filled_level_eV": -4.54, "dipole_D": -0.09, "spin_in_other_methods": {"Hartree–Fock": 3}, "next_configuration_eV": 0.21, "starts_tried": 16}, {"distance_Å": 2.2, "screening": -4.19e-05, "electrons": "48 σ, 53 π, 24 δ, 4 φ", "spin": 1, "S²": 0.76, "highest_filled_level_eV": -4.63, "dipole_D": -0.06, "spin_in_other_methods": {"PBE0": 3, "ωB97M-V": 3, "Hartree–Fock": 3, "MP2": 3, "CCSD(T)": 3}, "next_configuration_eV": 0.09, "starts_tried": 16}, {"distance_Å": 2.4, "screening": -7.65e-05, "electrons": "47 σ, 54 π, 24 δ, 4 φ", "spin": 3, "S²": 3.76, "highest_filled_level_eV": -4.75, "dipole_D": -1.21, "spin_in_other_methods": {"LDA": 1}, "next_configuration_eV": 0.1, "starts_tried": 17}]}, "convergence_with_the_basis": [{"distance_Å": 0.6, "r²SCAN_eV": {"double_zeta": 2432.9, "triple_zeta": 2402.0, "quadruple_zeta": 2390.0}, "triple_over_quadruple_in_%": 0.5}, {"distance_Å": 1.0, "r²SCAN_eV": {"double_zeta": 332.8, "triple_zeta": 325.3, "quadruple_zeta": 323.5}, "triple_over_quadruple_in_%": 0.6}, {"distance_Å": 1.5, "r²SCAN_eV": {"double_zeta": 36.56, "triple_zeta": 35.78, "quadruple_zeta": 35.64}, "triple_over_quadruple_in_%": 0.4}, {"distance_Å": 2.0, "r²SCAN_eV": {"double_zeta": 1.385, "triple_zeta": 1.252, "quadruple_zeta": 1.207}, "triple_over_quadruple_in_%": 3.7}], "against_VASP": {"about": "How close VASP's PAW files can come. These are other runs than those above: r²SCAN without spin and with Fermi smearing of 0.3 eV, for the pair and its atoms, so that both codes treat spin and occupations alike. The values are free energies. VASP had its PBE-made files, a cubic box of 11 Å and the stated cutoff. Its error is against PySCF with all electrons, and includes those of its frozen cores, its overlapping spheres, its cutoff and its box, and that of PySCF's basis. The box's reached 3.5% in tests with Cs, at 3 eV. VASP's error is given as a percentage only where the all-electron repulsion is over 3 eV. A null is a run that didn't converge or finish, as VASP's may not where its spheres overlap far.", "values": [{"distance_Å": 1.1, "all_electrons_eV": 210.3, "VASP_eV": {"Pd and Bi at 400 eV": 33.94, "Pd_pv and Bi_d at 400 eV": 109.2, "Pd_sv_GW and Bi_sv_GW at 900 eV": 220.9}, "error_in_%": {"Pd and Bi at 400 eV": -83.9, "Pd_pv and Bi_d at 400 eV": -48.1, "Pd_sv_GW and Bi_sv_GW at 900 eV": 5.0}}, {"distance_Å": 1.2, "all_electrons_eV": 136.7, "VASP_eV": {"Pd and Bi at 400 eV": 24.77, "Pd_pv and Bi_d at 400 eV": 73.76, "Pd_sv_GW and Bi_sv_GW at 900 eV": 141.2}, "error_in_%": {"Pd and Bi at 400 eV": -81.9, "Pd_pv and Bi_d at 400 eV": -46.1, "Pd_sv_GW and Bi_sv_GW at 900 eV": 3.3}}, {"distance_Å": 1.3, "all_electrons_eV": 88.16, "VASP_eV": {"Pd and Bi at 400 eV": 19.19, "Pd_pv and Bi_d at 400 eV": 52.08, "Pd_sv_GW and Bi_sv_GW at 900 eV": 91.17}, "error_in_%": {"Pd and Bi at 400 eV": -78.2, "Pd_pv and Bi_d at 400 eV": -40.9, "Pd_sv_GW and Bi_sv_GW at 900 eV": 3.4}}, {"distance_Å": 1.4, "all_electrons_eV": 56.26, "VASP_eV": {"Pd and Bi at 400 eV": 15.44, "Pd_pv and Bi_d at 400 eV": 37.56, "Pd_sv_GW and Bi_sv_GW at 900 eV": 58.31}, "error_in_%": {"Pd and Bi at 400 eV": -72.6, "Pd_pv and Bi_d at 400 eV": -33.2, "Pd_sv_GW and Bi_sv_GW at 900 eV": 3.6}}, {"distance_Å": 1.5, "all_electrons_eV": 35.3, "VASP_eV": {"Pd and Bi at 400 eV": 12.39, "Pd_pv and Bi_d at 400 eV": 26.77, "Pd_sv_GW and Bi_sv_GW at 900 eV": 36.4}, "error_in_%": {"Pd and Bi at 400 eV": -64.9, "Pd_pv and Bi_d at 400 eV": -24.2, "Pd_sv_GW and Bi_sv_GW at 900 eV": 3.1}}, {"distance_Å": 1.6, "all_electrons_eV": 21.49, "VASP_eV": {"Pd and Bi at 400 eV": 9.376, "Pd_pv and Bi_d at 400 eV": 18.19, "Pd_sv_GW and Bi_sv_GW at 900 eV": 21.95}, "error_in_%": {"Pd and Bi at 400 eV": -56.4, "Pd_pv and Bi_d at 400 eV": -15.4, "Pd_sv_GW and Bi_sv_GW at 900 eV": 2.1}}, {"distance_Å": 1.8, "all_electrons_eV": 6.562, "VASP_eV": {"Pd and Bi at 400 eV": 3.569, "Pd_pv and Bi_d at 400 eV": 6.411, "Pd_sv_GW and Bi_sv_GW at 900 eV": 6.642}, "error_in_%": {"Pd and Bi at 400 eV": -45.6, "Pd_pv and Bi_d at 400 eV": -2.3, "Pd_sv_GW and Bi_sv_GW at 900 eV": 1.2}}, {"distance_Å": 2.0, "all_electrons_eV": 0.388, "VASP_eV": {"Pd and Bi at 400 eV": -0.286, "Pd_pv and Bi_d at 400 eV": 0.456, "Pd_sv_GW and Bi_sv_GW at 900 eV": 0.398}}, {"distance_Å": 2.2, "all_electrons_eV": -1.935, "VASP_eV": {"Pd and Bi at 400 eV": -2.101, "Pd_pv and Bi_d at 400 eV": -1.92, "Pd_sv_GW and Bi_sv_GW at 900 eV": -1.941}}, {"distance_Å": 2.4, "all_electrons_eV": -2.587, "VASP_eV": {"Pd and Bi at 400 eV": -2.659, "Pd_pv and Bi_d at 400 eV": -2.593, "Pd_sv_GW and Bi_sv_GW at 900 eV": -2.594}}]}, "run_times": ["a free atom's levels in PySCF, in r²SCAN and then Hartree–Fock, to choose its frozen core, 2 runs (1 atoms): 4 to 11 s each on 16 vCPUs (AMD EPYC, Intel Xeon).", "all-electron runs of a free atom in PySCF: a search of its configurations in r²SCAN, and then LDA, PBE0, ωB97M-V, Hartree–Fock, MP2 and CCSD(T), 2 runs (1 atoms): 75 to 89 s each on 16 vCPUs (AMD EPYC).", "all-electron runs of the pair at each distance in PySCF: a search of its configurations in r²SCAN, and then LDA, PBE0, ωB97M-V, Hartree–Fock, MP2 and CCSD(T) (2 atoms): 7,943 s on 32 vCPUs (AMD EPYC).", "a search of the pair's configurations, in all-electron Hartree–Fock in PySCF (2 atoms): 2,797 s on 32 vCPUs (AMD EPYC).", "all-electron runs of a free atom in PySCF, from each high-spin filling of its s and d orbitals: r²SCAN, LDA, PBE0, ωB97M-V, Hartree–Fock, MP2 and CCSD(T) (1 atoms): 77 s on 16 vCPUs (AMD EPYC).", "all-electron r²SCAN single points without spin in PySCF, of the pair and its atoms (2 atoms): 437 s on 16 vCPUs (AMD EPYC)."]}